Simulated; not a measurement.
{"formula": "YMg2", "space_group": "P6_3/mmc", "property": "electron–phonon coupling and superconductivity", "method": {"name": "Harmonic phonons and their coupling to the electrons by linear response in r²SCAN, without spin–orbit coupling, and then the isotropic Eliashberg equations, with an assumed μ* of 0.13, the conventional value (arXiv:cond-mat/9604124), which we take at the phonons' root mean square energy", "program": "dft", "known_error": "In our tests on 39 superconductors it gave 0.3 to 5.5 times the measured transition temperature, and typically 1.3 times, on 20 its λ was typically 1.5 times the value inferred from experiment, and a few metals that hardly superconduct, or don't, got transitions of up to 12 K."}, "notes": ["The mesh of phonons stands for a supercell 12 Å wide. The electrons' smearing of 0.4 eV, with which the phonons were calculated, can hide a weak charge-density wave. For the sums over the Fermi surface, the phonons and their coupling were interpolated onto a much denser mesh.", "A transition temperature of zero means that none was found down to 0.1 K.", "Our own script gets the gap at 0 K, which is Δ and not 2Δ, from the isotropic transition by Mitrović's fit, the coherence length from that gap, and the penetration depth from λ and the plasma energy, as means over directions for a crystal without defects."], "caution": "Some of these results are doubtful; see the notes after them.", "structure": {"cell": {"a": 6.051, "c": 9.866}, "sites": [["Y", "4f", "1/3", "2/3", 0.0652], ["Mg", "2a", 0, 0, 0], ["Mg", "6h", 0.8291, 0.6582, 0.25]], "relaxed_in": "r²SCAN", "starting_structure": "a measured one from the Crystallography Open Database"}, "values": {"electron_phonon_coupling_lambda": 0.36, "lambda_by_the_element_that_moves": {"Y": 0.23, "Mg": 0.14}, "three_lowest_branches_share_of_lambda_percent": 20, "most_strongly_coupled_share_of_the_zone_that_gives_half_of_lambda_percent": 48, "superconducting_temperature_K": 0.1, "superconducting_temperature_at_other_mu_star_K": {"0.10": 0.3, "0.16": 0}, "superconducting_temperature_anisotropic_K": 0.12, "superconducting_temperature_by_mcmillans_formula_K": 0.12, "superconducting_temperature_by_allen_and_dynes_formula_K": 0.12, "superconducting_gap_meV": 0.015, "london_penetration_depth_nm": 70, "coherence_length_nm": 3600, "sommerfeld_coefficient_with_phonon_enhancement_mJ_per_K2_per_mol_of_formula_units": 8.4, "states_of_both_spins_at_fermi_level_per_eV_per_atom": 0.87, "plasma_energy_eV": 3.3, "root_mean_square_fermi_speed_1e6_m_per_s": 0.35, "coupling_weighted_logarithmic_mean_phonon_energy_meV": 13, "coupling_weighted_root_mean_square_phonon_energy_meV": 17, "lambda_times_mean_square_phonon_energy_meV2": 99, "phonon_energy_below_which_half_of_lambda_lies_meV": 12, "highest_phonon_energy_meV": 40}, "ground_state": {"method": "r²SCAN", "program": "dft", "energy_above_hull_meV_per_atom": 0, "magnetic_order": "none"}, "notes_on_the_results": {"notes": ["The anisotropic transition temperature is from equations that let the gap vary over the Fermi surface, and follow the density of states away from the Fermi level. At a quarter of that temperature, the middle 90% of the states at the Fermi level have gaps of 0.014 to 0.022 meV, a spread of 46% of their mean. With a transition under 1 K, that spread is unsure, and isn't among the values.", "With an eighth of the points on the mesh for the Fermi surface, λ comes out 10% higher, and the transition 0.1 K higher. The density of states on the mesh for the Fermi surface is 4% below the converged one, so λ is probably about as much too low. The figure that is given for the states at the Fermi level is the converged one, and not the mesh's. The phonons' own mesh wasn't refined."]}, "run_times": {"this_property": ["r²SCAN single point, 2 runs (12 atoms): 6 s (48 k-points) and 12 s (320 k-points) on 4 vCPUs (AMD EPYC).", "r²SCAN relaxation (12 atoms, 144 k-points, 2 steps): 7 s on 16 vCPUs (AMD EPYC).", "r²SCAN DFPT electron–phonon coupling with its ground state, Boltzmann resistivity and Eliashberg equations (12 atoms, 6×6×6 k-mesh, 2×2×2 q-mesh, 14×14×14 fine k- and q-mesh): 48 min on 60 vCPUs (AMD EPYC).", "Together these used 48 vCPU-hours."]}}